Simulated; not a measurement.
{"formula": "Sr2Mg3Au6", "space_group": "R-3c", "property": "relaxed structure and formation energy", "method": {"name": "r²SCAN", "program": "dft", "known_error": "On alloys and other crystals with few anions or none in our tests, it missed measured formation enthalpies by 0.05 eV per atom and volumes by 1.5% on average. Its competing phases and elements may have used any of our builds. Put on one zero, their energies agreed within 0.13 meV per atom in nine of ten, but about one magnetic run in fifty ended in another state."}, "notes": ["A learned potential took the relaxation's first steps, and DFT finished it. No distortion of lower symmetry was looked for, except any that an order of spins or orbitals brings, so the crystal may be unstable against one.", "The values with spin–orbit coupling rest on a further run, with no atom moved. All the others leave it out.", "The hull is built from a list of measured and predicted phases of these elements, in the same method. Most of those were relaxed by a learned potential and then loosely by DFT, which in a few left the potential's cell as it was.", "In our tests the cohesive energies of 22 transition metals missed by 0.4 eV per atom on average, and a compound carries its elements' errors in proportion.", "The states at the Fermi level are averaged over about 0.1 eV.", "The formation energy is relative to fcc Sr (ferromagnetic in r²SCAN, unlike the real metal; the moments lower that metal by about 8 meV per Sr atom), hcp Mg and fcc Au.", "Our list of phases has no other structure of this formula, so none was compared."], "structure": {"cell": {"a": 8.648, "c": 22.568}, "sites": [["Sr", "12c", 0, 0, 0.0947], ["Mg", "18e", 0.2057, 0, 0.25], ["Au", "36f", 0.0088, 0.3659, 0.3524]], "relaxed_in": "r²SCAN", "before_relaxation": {"source": "a guess, made by putting other elements into another crystal's structure, and relaxing or resizing it with learned potentials", "space_group": "R-3c", "cell": {"a": 8.654, "c": 22.533}, "sites": [["Sr", "12c", 0, 0, 0.0951], ["Mg", "18e", 0.2058, 0, 0.25], ["Au", "36f", 0.0093, 0.3668, 0.3519]]}}, "values": {"formation_energy_eV_per_atom": -0.661, "energy_above_hull_meV_per_atom": 41, "cohesive_energy_eV_per_atom": 3.32, "band_gap_eV": 0.0, "states_at_fermi_level_per_eV_per_atom": 0.35, "unenhanced_sommerfeld_coefficient_mJ_per_K2_per_mol_of_atoms": 0.84, "density_g_per_cm3": 9.75, "volume_Å3_per_atom": 22.15, "magnetic_order": "none", "formation_energy_with_spin_orbit_eV_per_atom": -0.663, "band_gap_with_spin_orbit_eV": 0.0, "states_at_fermi_level_with_spin_orbit_per_eV_per_atom": 0.36, "dimensions_of_bonding": 3, "is_polar": false, "nearest_neighbours_Å": {"Mg–Au": 2.68, "Sr–Au": 3.3}, "neighbours": {"Sr": "12 Au (9 at 3.30 to 3.40 and 3 at 3.82 Å) and 3 Mg at 3.57 Å", "Mg": "6 Au (2 at 2.68, 2 at 2.69 and 2 at 2.89 Å), 2 Mg at 3.08 Å and 2 Sr at 3.57 Å", "Au": "3 Mg (1 at 2.68, 1 at 2.69 and 1 at 2.89 Å), 4 Au (1 at 2.92, 2 at 2.96 and 1 at 3.17 Å) and 4 Sr (3 at 3.30 to 3.40 and 1 at 3.82 Å)"}, "lowest_mixture_of_other_formulas": [{"formula": "MgAu", "space_group": "Pm-3m", "share_of_atoms": 0.364, "formation_energy_eV_per_atom": -0.61, "structure_is_from": "the Materials Project"}, {"formula": "SrMgAu2", "space_group": "Pnma", "share_of_atoms": 0.364, "formation_energy_eV_per_atom": -0.725, "structure_is_by_analogy": true}, {"formula": "SrAu2", "space_group": "Imma", "share_of_atoms": 0.273, "formation_energy_eV_per_atom": -0.793, "structure_is_from": "the Materials Project"}], "energy_above_that_mixture_meV_per_atom": 41}, "notes_on_the_results": {"notes": ["The relaxed crystal is itself among the listed phases, one built by analogy with a form of Sr₂Au₆Zn₃.", "No lower state came from starting with parallel spins."]}, "run_times": {"relaxation_and_ground_state": ["The learned potential PET-MAD, first guess at the structure, which DFT may not use (22 atoms): 15 s on 4 vCPUs (AMD EPYC).", "r²SCAN single point, 2 runs (22 atoms): 17 s (4×4×4 k-mesh, light settings) and 23 s (25 k-points, spin-polarised) on 4 vCPUs (Intel Xeon).", "r²SCAN single point, 3 runs (22 atoms): from 15 s (4×4×4 k-mesh, spin-polarised, light settings) to 24 s (6×6×6 k-mesh) on 16 vCPUs (Intel Xeon), summing to 54 s.", "r²SCAN relaxation (22 atoms, 108 k-points, 5 steps): 16 s on 16 vCPUs (Intel Xeon).", "r²SCAN single point with band energies (22 atoms, 98 k-points, bands at 60 k-points): 19 s on 16 vCPUs (Intel Xeon).", "r²SCAN single point with density of states (22 atoms, 50 k-points, 400-point k-mesh for the density of states): 16 s on 16 vCPUs (Intel Xeon).", "r²SCAN+SOC single point with density of states (22 atoms, 50 k-points, 400-point k-mesh for the density of states): 80 s on 16 vCPUs (Intel Xeon).", "Together these used 53 vCPU-minutes."]}}